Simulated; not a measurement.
{"property": "capture of carriers at a defect's level", "host": "tetragonal SrTiO₃", "formula": "SrTiO3", "space_group": "I4/mcm", "defect": "Cr on a site of Ti", "symbol": "Cr_Ti", "level": "(0/-1)", "series": ["Capture at the levels of Cr_Ti in tetragonal SrTiO₃", "Capture at the (0/-1) level of Cr_Ti in tetragonal SrTiO₃, alone and with a neighbouring defect", "Capture at the (0/-1) level of defects on a site of Ti in tetragonal SrTiO₃", "Capture at the (0/-1) level of Cr on a cation's site, in several hosts"], "method": "Every value is calculated by DFT, and not measured, in our plane-wave PAW DFT code. Each is under its method's name: the screened hybrid HSE06; DD-r²SCAN, which is r²SCAN with a share of 1/ε∞ = 0.177 of unscreened exact exchange; the middle-range hybrid HISS; or plain r²SCAN, whose gap is too narrow. The cell has 130 sites, on r²SCAN's lattice, with one mean-value k-point and smooth cutoffs centred on 510 eV (HSE06 and HISS) and 540 eV (DD-r²SCAN and r²SCAN). Each charge's start came from a search of many sites, shapes and spins in r²SCAN and HSE06. HSE06 relaxed those starts. To find two states that a downhill path joins, one charge's structure is then given the other charge and relaxed. Each method relaxed both states at those spins, and followed each along the line through the minima, with closed shells kept unpolarised. Lower electronic states were searched for at both minima's structures, and not at the other points. The points take a looser SCF tolerance than the default, which moved a test's energy by under 0.2 meV. Where the carrier leaves its orbital on the defect, the difference of the two curves is extended as a straight line. Levels have Kumagai and Oba's correction (Phys. Rev. B 89, 195205), and count from that method's own band edges. The ions beyond the cell are added, as a second vibration that a point charge displaces, to the relaxation energies, Huang–Rhys factors, light, barriers and cross-sections. Cross-sections follow Alkauskas, Yan and Van de Walle (Phys. Rev. B 90, 075202), on each method's anharmonic curves. All take HSE06's electron–phonon coupling with the bands within 26 meV of the edge, uncorrected for the cell's charge, and a point charge's Sommerfeld factor at HSE06's harmonic mean mass. That analysis is by our own code. There is no spin–orbit coupling, dispersion term, vibrational entropy or narrowing of the gap by vibrations.", "lab_check": {"result": "This kind missed most of the marks that were set before it was compared with measurements. Only its levels passed. The figures are HSE06's, mostly for Si, Ge and GaN, and no gate oxide or silicon nitride was checked.", "levels": "Passed in HSE06 and DD-r²SCAN, and missed in the other two. 55 of 57 were found, and missed by 0.13 eV on average (10% of the gap), and by up to 0.67. DD-r²SCAN's missed by 0.13, HISS's by 0.18 and r²SCAN's by 0.28. Differences within a host missed by 0.14 eV, which is 90% of their mean size, though those over 0.2 eV had the right sign in 93% of pairs. The only three in oxides (Ga₂O₃ and ZnO) were all about 0.4 eV too shallow (34 to 71% of their depth). HSE06's gaps of GaN and AlN are 8% too narrow, and the other hybrids' 5 to 16% too wide. Oxides' gaps may be further off.", "relaxation_energies": "Missed. 20 were too large by 0.17 eV on average (53% of the measured mean), as an offset and not a factor, and the other hybrids' were larger still. In GaN about 0.07 eV of that comes from how the measured ones are defined. Changes within a host were good to 28%, and those over 0.1 eV had the right sign in 96% of pairs. Ten phonon energies were 37% too low, largely as they leave out the ions beyond the cell.", "light": "Missed. All 16 energies were too low, by 0.45 eV on average (17%; DD-r²SCAN's missed by 12% and HISS's by 11%) and by up to 1.3 in ZnO, though changes over 0.2 eV within a host all had the right sign. Ten widths in GaN were within 11% on average, but their order was unreliable.", "cross_sections": "Missed badly. 30 of 44 got a value. The 16 that release under three times their relaxation energy were off by a median factor of 10, and by up to 10⁵. The other 14 were off by a median factor of about 6,000, and by up to 10¹⁰ or more, nearly all too low, as were all 7 at attractive centres.", "barriers": "Missed. The cross-sections' own had a value for only 11, which missed by 0.02 eV on average, or as much as their size. Of the 16 classical barriers on the curves, 8 were under 0.1 eV, and the rest were 0.12 to 2.3 eV. So a high barrier or a small cross-section here doesn't show that the real capture is slow."}, "known_error": "A random sample, of 69 levels of 25 defects, was repeated in HSE06 in a cell about twice as large, at one k-point. In gaps over 2 eV the levels moved by 0.3% of the gap on average, the relaxation energies by 1.5% of their mean and the barriers by 5% of theirs. In narrower gaps those were 1.3%, 7% and 27%, the last mostly in a few cases. Cross-sections typically moved under twofold, but at worst by over 10⁵ (in Ge). By the later, fuller set of those repeats, about one in nine distances between the minima, and one in seven Huang–Rhys factors, moved by 10% or more. Searching 26 crossings in all coordinates changed their barriers by about 20% of their mean, and lowered 5 by over 0.1 eV. In a small cell, VASP's HSE06 repeated 172 sums of the two relaxation energies to 0.3% of their mean in the wider gaps, and to 0.5% in the narrower. In one more it ended in another electronic state, and was 55% higher. A barrier that rests on an extended curve is rough. Searching 47 defects again, with three times the random moves, found a state that was over 0.1 eV lower at 5 of their 154 stable charges (3%), all in oxides.", "definitions": "Q is the mass-weighted distance along the straight line from the higher charge's minimum (x = 0) to the lower's (x = 1). A charge's relaxation energy is its energy at the other's structure above its own minimum. Its phonon energy is from the cell's curvature along Q about that minimum, and its Huang–Rhys factor counts the phonons in its relaxation. A barrier on the curves is the least classical energy at which the two states meet, with the carrier at its band's edge. Tunnelling or a crossing off the line can make a real activation energy far lower, and a repulsive centre's field adds to it. Marcus's is (released − λ)²/4λ, for the mean relaxation energy λ, where the two are within twofold. A capture is inverted if it releases more than the final charge's relaxation energy. Light's energies are vertical ones, between the level and that band's edge. They're given where they lie in the gap and both charges keep the carrier on the defect, and don't show that it glows. A width is at half height, for a Gaussian. It takes one vibration along the line for all those in the cell, and so is narrower than they would give wherever soft and stiff ones both take part. A cross-section is for direct capture by many phonons alone, into one final structure, and is the coefficient over √(3kT/m), with the density-of-states mass. It leaves out capture through excited or hydrogen-like states, other vibrations, Auger capture and light, so a real one can be far larger. The carrier is taken to be in its band, though many oxides trap holes by themselves. A host's atom between the sites, with an empty site beside it, has sometimes just swung aside by about 1 Å, with its bonds whole. A small v is a vacancy.", "notes_with_values_in_HSE06_unless_they_name_another_method": ["This host has a very soft polar vibration, so its values depend more than most on the cell and the lattice.", "Some of these results are doubtful; see the notes after them."], "band_gap_eV": {"HSE06": 3.35, "DD-r²SCAN": 3.75, "HISS": 4.06, "r²SCAN": 2.3}, "level_above_valence_band_eV": {"HSE06": 1.29, "DD-r²SCAN": 1.36, "HISS": 1.38, "r²SCAN": 0.97}, "distance_between_the_minima_u½Å": {"HSE06": 2.05, "DD-r²SCAN": 2.29, "HISS": 2.32, "r²SCAN": 2.55}, "longest_move_of_an_atom_Å": {"HSE06": 0.14, "DD-r²SCAN": 0.14, "HISS": 0.16, "r²SCAN": 0.13}, "part_of_each_relaxation_energy_from_ions_beyond_the_cell_eV": 0.31, "states": [{"charge": 0, "net_spin_μB": 2, "structure_in_HSE06": "One Cr lies on a 6-fold site of Ti, with 6 O at 1.80 to 2.01 Å.", "relaxation_energy_eV": {"HSE06": 1.04, "DD-r²SCAN": 1.05, "HISS": 1.16, "r²SCAN": 0.83}, "phonon_energy_meV": {"HSE06": 42, "DD-r²SCAN": 37, "HISS": 40, "r²SCAN": 28}, "Huang_Rhys_factor": {"HSE06": 21.0, "DD-r²SCAN": 23.0, "HISS": 25.0, "r²SCAN": 22.0}}, {"charge": -1, "net_spin_μB": 3, "structure_in_HSE06": "One Cr lies on a 6-fold site of Ti, with 6 O at 1.97 to 1.99 Å.", "relaxation_energy_eV": {"HSE06": 1.21, "DD-r²SCAN": 1.2, "HISS": 1.34, "r²SCAN": 0.93}, "phonon_energy_meV": {"HSE06": 43, "DD-r²SCAN": 39, "HISS": 41, "r²SCAN": 30}, "Huang_Rhys_factor": {"HSE06": 24.0, "DD-r²SCAN": 26.0, "HISS": 28.0, "r²SCAN": 24.0}}], "electron_capture": {"reaction": "Cr_Ti(0) + e⁻ → Cr_Ti(-1)", "centre": "neutral", "energy_released_eV": {"HSE06": 2.06, "DD-r²SCAN": 2.39, "HISS": 2.68, "r²SCAN": 1.33}, "barrier_on_the_curves_eV": {"r²SCAN": 0.05}, "Marcus's_barrier_eV": {"HSE06": 0.2, "DD-r²SCAN": 0.36, "HISS": 0.41, "r²SCAN": 0.06}, "emitted_light_eV": {"HSE06": 0.85, "DD-r²SCAN": 1.19, "HISS": 1.33, "r²SCAN": 0.4}, "its_width_at_0_K_eV": {"HSE06": 0.61, "DD-r²SCAN": 0.59, "HISS": 0.63}, "absorbed_light_that_frees_the_carrier_eV": {"HSE06": 3.1, "DD-r²SCAN": 3.44, "HISS": 3.84, "r²SCAN": 2.17}, "direct_multiphonon_cross_section_at_300_K_cm²": {"HSE06": 2.5e-17, "DD-r²SCAN": 1.9e-18, "HISS": 8.7e-19, "r²SCAN": 2.6e-16}, "its_range_among_the_hybrids_in_decades": 1.5, "in_HSE06": {"coupling_eV_per_u½Å": 0.044, "coupling_taken_at": "Cr_Ti(0)", "Sommerfeld_factor_at_300_K": 1.0, "coefficient_at_300_K_cm³_per_s": 2.9e-10, "cross_section_cm²": {"150 K": 1.7e-17, "450 K": 4.2e-17}, "its_activation_energy_near_300_K_eV": 0.03}}, "hole_capture": {"reaction": "Cr_Ti(-1) + h⁺ → Cr_Ti(0)", "centre": "attractive", "energy_released_eV": {"HSE06": 1.29, "DD-r²SCAN": 1.36, "HISS": 1.38, "r²SCAN": 0.97}, "barrier_rests_on_an_extended_curve_in": "HSE06, DD-r²SCAN, HISS and r²SCAN", "barrier_on_the_curves_eV": {"HSE06": 0.01, "DD-r²SCAN": 0.02, "HISS": 0.01, "r²SCAN": 0.0}, "Marcus's_barrier_eV": {"HSE06": 0.01, "DD-r²SCAN": 0.01, "HISS": 0.0, "r²SCAN": 0.0}, "emitted_light_eV": {"HSE06": 0.25, "DD-r²SCAN": 0.31, "HISS": 0.22, "r²SCAN": 0.14}, "absorbed_light_that_frees_the_carrier_eV": {"HSE06": 2.5, "DD-r²SCAN": 2.56, "HISS": 2.72, "r²SCAN": 1.9}, "doubts_on_the_cross_section": "An attractive centre often captures much faster through its hydrogen-like states.", "direct_multiphonon_cross_section_at_300_K_cm²": {"HSE06": 9e-16, "DD-r²SCAN": 8.5e-16, "HISS": 1.1e-15, "r²SCAN": 1.7e-15}, "its_range_among_the_hybrids_in_decades": 0.1, "in_HSE06": {"coupling_eV_per_u½Å": 0.0076, "coupling_taken_at": "Cr_Ti(0)", "Sommerfeld_factor_at_300_K": 1.3, "coefficient_at_300_K_cm³_per_s": 5.9e-09, "cross_section_cm²": {"150 K": 1.4e-15, "450 K": 6.6e-16}, "its_activation_energy_near_300_K_eV": -0.02}}, "agreement_between_methods": {"the_level_lies": {"in the gap's lower half": "HSE06, DD-r²SCAN, HISS and r²SCAN"}, "the_lower_barrier_on_the_curves_is": {"the hole's": "HSE06, DD-r²SCAN and HISS", "neither, within 0.05 eV or both too high": "r²SCAN"}, "the_electron's_capture_is": {"inverted": "HSE06, DD-r²SCAN, HISS and r²SCAN"}, "the_hole's_capture_is": {"inverted": "HSE06, DD-r²SCAN, HISS and r²SCAN"}, "range_of_λ_among_the_hybrids_as_percent_of_its_mean": 11}, "atoms_in_HSE06": {"orbital_that_takes_the_carrier": "By Löwdin's projections at x = 0.5 and one k-point, which can make like atoms differ, it has 68% on Cr1 (mostly d), 8% on O1 (mostly p) and 8% on O2 (mostly p), and 1% on the half of the atoms that is furthest from the defect.", "bonds_and_near_distances_that_change_most_Å_from_0_to_-1": ["Ti2–O1 2.139 → 1.910", "Ti1–O2 2.121 → 1.902", "O1–Cr1 1.798 → 1.975", "O2–Cr1 1.806 → 1.972", "Ti2–O8 1.840 → 1.977", "Ti1–O7 1.852 → 1.978"], "columns": "atom | place at x = 0, in Å from the defect's middle | move to x = 1, in Å | moments at x = 0 and 1, in μB | Bader charges likewise", "nearest_atoms": ["Cr1 | 0.00 0.00 0.00 | -0.03 -0.03 0.04 | 1.85 2.67 | 2.14 1.92", "O1 | -0.06 0.01 -1.80 | 0.02 0.04 -0.14 | 0.00 0.03 | -1.27 -1.35", "O2 | 1.30 1.25 0.16 | 0.11 0.08 -0.04 | 0.00 0.03 | -1.27 -1.35", "O3 | 1.31 -1.45 0.02 | -0.01 -0.03 -0.01 | 0.04 0.03 | -1.32 -1.34", "O4 | -1.40 1.39 0.09 | 0.01 0.03 0.01 | 0.03 0.03 | -1.32 -1.33", "O5 | -1.44 -1.37 0.04 | -0.04 0.00 -0.04 | 0.01 0.03 | -1.32 -1.33", "O6 | -0.09 -0.12 2.00 | 0.03 0.01 0.03 | 0.01 0.03 | -1.32 -1.33", "Sr1 | -0.01 2.72 -1.93 | 0.00 -0.02 0.01 | 0.00 0.01 | 1.64 1.64", "Sr2 | 2.74 -0.03 -1.93 | -0.01 0.00 0.00 | 0.00 0.01 | 1.64 1.64", "Sr3 | 0.00 2.72 1.96 | 0.00 0.00 0.01 | 0.00 0.01 | 1.64 1.64", "Sr4 | -2.76 -0.02 -1.93 | 0.01 -0.01 -0.01 | 0.00 0.01 | 1.64 1.64", "Sr5 | 0.00 -2.76 -1.93 | -0.02 0.00 -0.01 | 0.00 0.01 | 1.64 1.64", "Sr6 | 2.74 -0.03 1.96 | 0.00 0.00 -0.01 | 0.00 0.01 | 1.64 1.64", "Sr7 | -2.75 -0.03 1.96 | -0.01 0.01 0.01 | 0.00 0.01 | 1.64 1.64", "Ti1 | 2.79 2.75 0.01 | -0.06 -0.07 -0.01 | 0.00 0.01 | 2.39 2.40", "Ti2 | 0.01 -0.03 -3.94 | -0.01 -0.01 0.09 | 0.00 0.01 | 2.39 2.40", "O7 | 4.03 4.12 0.02 | 0.00 0.05 -0.01 | 0.00 0.00 | -1.33 -1.37", "O8 | -0.08 -0.11 -5.77 | 0.01 0.00 -0.05 | 0.00 0.00 | -1.33 -1.37"]}, "curves_in_HSE06": {"columns": "x | Q in u½Å | the cell's energy in eV above its own minimum, of Cr_Ti(0) | of Cr_Ti(-1). Brackets mark a point that the curve leaves out, as one charge's electrons are changing their state there or before it, and a dash one that wasn't obtained.", "points": ["-1.42 | -2.90 | 2.641 | –", "-1.09 | -2.25 | 1.437 | (3.837)", "-0.76 | -1.57 | 0.636 | 2.977", "-0.41 | -0.85 | 0.168 | 1.836", "0.00 | 0.00 | 0.000 | 0.897", "0.25 | 0.51 | 0.053 | 0.503", "0.50 | 1.03 | 0.202 | 0.226", "0.75 | 1.54 | (0.434) | 0.058", "1.00 | 2.05 | (0.724) | 0.000", "1.39 | 2.86 | (1.340) | 0.157", "1.76 | 3.60 | – | 0.637", "2.08 | 4.28 | – | 1.445", "2.39 | 4.91 | – | 2.653"]}, "host_crystal": {"primitive_cell_Å": ["-5.5178 0.0000 0.0000", "0.0000 -5.5178 0.0000", "2.7589 2.7589 3.9129"], "supercell_matrix": [[-2, 1, 0], [-1, -1, 1], [2, 1, 3]], "nearest_image_Å": 12.3, "means_over_directions_in_r²SCAN": {"optical_permittivity": 5.65, "static_permittivity": 335.0, "mean_longitudinal_optical_phonon_meV": 91}, "masses_of_one_band_and_valley_in_HSE06": {"electron": {"density_of_states": 1.0, "harmonic_mean": 0.59}, "hole": {"density_of_states": 3.2, "harmonic_mean": 1.2}}}, "notes_on_the_results": {"notes_with_values_in_HSE06_unless_they_name_another_method": ["In HSE06, DD-r²SCAN, HISS and r²SCAN the carrier changes its orbital on the defect between the minima. The curves keep to one orbital, so barriers beyond that change are less sure.", "In the search for starts, HSE06's perfect cell of this host gained energy by distorting, and a defect's two charges may take unequal parts of that gain."]}, "run_times": ["HSE06 relaxation and search for lower electronic states in our DFT code, 3 runs (130 atoms): 26 to 30 s each on one H100.", "HSE06 in our DFT code: both charges' relaxations, the points of both curves, and the searches for lower electronic states (130 atoms): 224 s on one H100.", "HSE06 relaxation of the perfect supercell, and band edges in the primitive cell, in our DFT code (130 atoms): 22 s on one H100.", "HSE06 electron–phonon couplings with the band edges in our DFT code (130 atoms): 89 s on one H100.", "DD-r²SCAN in our DFT code: both charges' relaxations, the points of both curves, and the searches for lower electronic states (130 atoms): 259 s on one H100.", "DD-r²SCAN relaxation of the perfect supercell, and band edges in the primitive cell, in our DFT code (130 atoms): 32 s on one H100.", "HISS in our DFT code: both charges' relaxations, the points of both curves, and the searches for lower electronic states (130 atoms): 311 s on one H100.", "HISS relaxation of the perfect supercell, and band edges in the primitive cell, in our DFT code (130 atoms): 38 s on one H100.", "r²SCAN in our DFT code: both charges' relaxations, the points of both curves, and the searches for lower electronic states (130 atoms): 1,186 s on 32 vCPUs (AMD EPYC 9755).", "r²SCAN relaxation of the perfect supercell, and band edges in the primitive cell, in our DFT code (130 atoms): 18 s on 32 vCPUs (Intel Xeon)."]}